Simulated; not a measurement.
{"material": "Bi(0001) on NaCl(110) (rock salt structure)", "family": "metal films on oxides and halides", "design": {"metal": "Bi(0001)", "substrate": "NaCl(110)"}, "interface": "Bi(0001) on NaCl(110) (rock salt structure)", "metal_structure": "α-arsenic", "model": "A clean film on a clean face, at 0 K. It is strained to a common cell with at least six of its atoms to a layer, and never to a smaller one or a multiple of that, even where the two lattices match, so it usually meets the face at many different sites. The work of adhesion is the work to part them, or twice the metal's surface energy if that is less. The contact angle follows from it by the Young–Dupré equation.", "method": "r²SCAN+rVV10 with PAW at 450 eV, in the DFT code. The learned potential PET-MAD searched for the face's reconstruction and the film's placing, and DFT relaxed the lowest that it found, with the ceramic's lower half held and the film's outer layers rigid. There is no dipole correction. Each material's crystal and surface energy, and an insulator's band edges, were calculated once beforehand, and aren't among this design's timed runs.", "check_against_measurements": {"summary": "The work of adhesion was compared with published wetting, mostly read at second hand (Harding 1970, Ogino 1973, Li 1992, Gladkikh 2015, and others). Nearly all is of liquid drops, whose works were divided by 0.78, the median ratio of the liquids' measured tensions to the calculated surface energies. On 46 pairs, changes were 0.73 J/m² off, against 0.84 for predicting none, but changes of substrate alone were no better than predicting none, and Fe, Co and Ni on silica came out about 1 J/m² too low. So the least change is supported only for a change of metal. A single contact angle, fitted to all pairs, does better, at 0.60. Pairs that reacted in the laboratory were left out, though some are allowed here, such as Ti on MgO. The angle was not scored, and the height and the barrier are unchecked. Three pairs that were found later, on Y₂O₃ and BaTiO₃, were missed by 0.4 to 0.6 J/m², and leave those figures nearly as they are. Only 16 of the listed crystals were compared, so the rest are unchecked, as are films of Sb, Bi and compounds.", "properties": {"work of adhesion": {"bar": "missed, with an error in a change of 0.73 J/m² where at most 0.45 was allowed, and 73% of signs right where 80% were needed", "least_change_taken_as_resolved": "0.8 J/m²"}}, "failed": {"a work of adhesion's change between two substrates": "an error in a change of 0.68 J/m², against a bar of 0.45 and 0.60 for predicting no change"}}, "known_limit": "The work to part is the strained film's, while the metal's surface energy is the unstrained one. The contact angle, the cap on the work of adhesion and any interface energy therefore mix the two, and may be biased where the strain changes the film's area by over 5%, as it does in this cell. The size of that bias wasn't calculated.", "warnings": ["There is no spin–orbit coupling, which weakens the bonds of metallic bismuth, and lowers the conduction edge of a compound of lead or bismuth."], "work_of_adhesion_J_per_m2": 0.26, "work_to_part_J_per_m2": 0.26, "work_to_part_before_sides_relax_J_per_m2": 0.27, "work_to_part_by_PET_MAD_J_per_m2": 0.12, "given_back_as_sides_relax_J_per_m2": {"film": 0.0, "ceramic": 0.01}, "contact_angle_degrees": 99, "metal_surface_energy_J_per_m2": 0.31, "ceramic_surface_energy_mean_of_both_faces_J_per_m2": 0.47, "first_layer_above_highest_ceramic_atom_angstrom": 2.96, "first_layer_to_nearest_ceramic_atom": {"Bi–Na": {"least_angstrom": 3.59, "mean_angstrom": 3.91, "film_atoms": 7, "film_atoms_near_the_least": 4, "near_means_within_angstrom": 0.35}, "Bi–Cl": {"least_angstrom": 3.52, "mean_angstrom": 3.84, "film_atoms": 7, "film_atoms_near_the_least": 4, "near_means_within_angstrom": 0.35}}, "in_the_top_angstrom_of_a_cell_of_the_bare_face": "1 Cl and 1 Na", "area_angstrom2": 131.5, "film_principal_strains": [0.0556, 0.0055], "angle_as_laid_between_film_shortest_in_plane_bond_and_face_shortest_repeat_degrees": 31.2, "k_mesh": [3, 2, 1], "electron_barrier_with_HSE06_edges_eV": 3.18, "ceramic_HSE06_gap_on_its_mesh_eV": 6.65, "barrier_range_over_the_middle_atoms_eV": 0.27, "barrier_definition": "The bulk's HSE06 conduction edge, lined up on the electrostatic potential at the slab's middle atoms, less the slab's r²SCAN+rVV10 Fermi level. The range is the span of those atoms' line-ups. That span is between single sites of a thin, relaxed slab, and isn't the mean's error. In 173 test designs the innermost atoms alone moved the mean by at most about 0.25 eV.", "bulk_HSE06_and_r2SCAN_edges_seconds_on_16_CPUs": 3, "crystals": ["Bi is indexed in R-3m, with a = 4.521 Å, c = 12.034 Å, as DFT relaxed it. It started from the Crystallography Open Database's entry 9009658, which PET-MAD relaxed first."], "structure_relaxed_by_PET_MAD": {"cell_angstrom": [[-7.873, 0.0, 0.0], [-3.937, -16.702, 0.0], [0.0, 0.0, 31.644]], "elements": ["Na", "Na", "Na", "Na", "Na", "Na", "Cl", "Cl", "Cl", "Cl", "Cl", "Cl", "Na", "Na", "Na", "Na", "Na", "Na", "Cl", "Cl", "Cl", "Cl", "Cl", "Cl", "Na", "Na", "Na", "Na", "Na", "Na", "Cl", "Cl", "Cl", "Cl", "Cl", "Cl", "Na", "Na", "Na", "Na", "Na", "Na", "Cl", "Cl", "Cl", "Cl", "Cl", "Cl", "Na", "Na", "Na", "Na", "Na", "Na", "Cl", "Cl", "Cl", "Cl", "Cl", "Cl", "Bi", "Bi", "Bi", "Bi", "Bi", "Bi", "Bi", "Bi", "Bi", "Bi", "Bi", "Bi", "Bi", "Bi", "Bi", "Bi", "Bi", "Bi", "Bi", "Bi", "Bi", "Bi", "Bi", "Bi", "Bi", "Bi", "Bi", "Bi", "Bi", "Bi", "Bi", "Bi", "Bi", "Bi", "Bi", "Bi", "Bi", "Bi", "Bi", "Bi", "Bi", "Bi"], "positions_angstrom": [[-5.91, -8.346, 5.679], [-5.91, -2.779, 5.679], [-1.974, -8.346, 5.679], [-1.974, -2.779, 5.679], [-5.91, -13.913, 5.679], [-9.847, -13.913, 5.679], [-5.898, -11.135, 5.5], [-5.898, -5.568, 5.5], [-9.835, -11.135, 5.5], [-1.961, -5.568, 5.5], [-1.961, -0.0, 5.5], [-5.898, -0.0, 5.5], [-7.864, -11.132, 7.423], [-7.864, -5.565, 7.423], [-3.927, -11.132, 7.423], [-3.927, -5.565, 7.423], [-7.864, -16.699, 7.423], [-11.8, -16.699, 7.423], [-7.873, -8.351, 7.505], [-7.873, -2.783, 7.505], [-3.937, -8.351, 7.505], [-3.937, -2.783, 7.505], [-7.873, -13.918, 7.505], [-3.937, -13.918, 7.505], [-5.905, -8.351, 9.481], [-5.905, -2.784, 9.481], [-1.968, -8.351, 9.481], [-1.968, -2.784, 9.481], [-5.905, -13.918, 9.481], [-9.842, -13.918, 9.481], [-5.905, -11.134, 9.481], [-5.905, -5.567, 9.481], [-9.842, -11.134, 9.481], [-1.968, -5.567, 9.481], [-1.968, 0.0, 9.481], [-5.905, 0.0, 9.481], [-7.864, -11.129, 11.518], [-7.877, -5.564, 11.517], [-3.926, -11.137, 11.519], [-3.934, -5.567, 11.511], [-7.866, -16.7, 11.513], [-3.934, -16.703, 11.517], [-7.873, -8.346, 11.494], [-7.873, -2.784, 11.5], [-3.935, -8.354, 11.462], [-3.931, -2.783, 11.452], [-7.871, -13.914, 11.469], [-3.937, -13.921, 11.486], [-5.882, -8.354, 13.309], [-5.864, -2.782, 13.299], [-1.996, -8.337, 13.319], [-2.002, -2.786, 13.323], [-5.922, -13.932, 13.318], [-9.832, -13.911, 13.31], [-5.89, -11.146, 13.476], [-5.899, -5.569, 13.464], [-9.824, -11.122, 13.477], [-1.976, -5.562, 13.472], [-1.965, -0.01, 13.475], [-5.892, 0.006, 13.463], [-11.681, -7.704, 16.499], [-7.739, -5.31, 16.458], [-11.689, -2.919, 16.503], [-11.665, -12.472, 16.483], [-15.604, -10.079, 16.475], [-11.674, -17.231, 16.458], [-15.612, -14.832, 16.494], [-12.957, -10.089, 18.018], [-9.014, -7.688, 18.024], [-12.966, -5.308, 18.006], [-12.954, -14.853, 18.025], [-9.015, -12.447, 18.025], [-9.019, -2.916, 18.02], [-16.899, -17.22, 18.006], [-14.111, -7.709, 20.52], [-10.175, -5.323, 20.52], [-6.238, -2.937, 20.52], [-14.111, -12.481, 20.52], [-10.175, -10.095, 20.52], [-14.111, -17.253, 20.52], [-10.175, -14.867, 20.52], [-11.487, -7.709, 22.133], [-7.55, -5.323, 22.133], [-11.487, -2.937, 22.133], [-11.487, -12.481, 22.133], [-15.423, -10.095, 22.133], [-11.487, -17.253, 22.133], [-15.423, -14.867, 22.133], [-12.799, -10.095, 24.531], [-8.862, -7.709, 24.531], [-12.799, -5.323, 24.531], [-12.799, -14.867, 24.531], [-8.862, -12.481, 24.531], [-8.862, -2.937, 24.531], [-16.736, -17.253, 24.531], [-14.111, -7.709, 26.144], [-10.175, -5.323, 26.144], [-6.238, -2.937, 26.144], [-14.111, -12.481, 26.144], [-10.175, -10.095, 26.144], [-14.111, -17.253, 26.144], [-10.175, -14.867, 26.144]]}, "structure_relaxed_by_DFT": {"cell_angstrom": [[-7.873, 0.0, 0.0], [-3.937, -16.702, 0.0], [0.0, 0.0, 31.644]], "elements": ["Na", "Na", "Na", "Na", "Na", "Na", "Cl", "Cl", "Cl", "Cl", "Cl", "Cl", "Na", "Na", "Na", "Na", "Na", "Na", "Cl", "Cl", "Cl", "Cl", "Cl", "Cl", "Na", "Na", "Na", "Na", "Na", "Na", "Cl", "Cl", "Cl", "Cl", "Cl", "Cl", "Na", "Na", "Na", "Na", "Na", "Na", "Cl", "Cl", "Cl", "Cl", "Cl", "Cl", "Na", "Na", "Na", "Na", "Na", "Na", "Cl", "Cl", "Cl", "Cl", "Cl", "Cl", "Bi", "Bi", "Bi", "Bi", "Bi", "Bi", "Bi", "Bi", "Bi", "Bi", "Bi", "Bi", "Bi", "Bi", "Bi", "Bi", "Bi", "Bi", "Bi", "Bi", "Bi", "Bi", "Bi", "Bi", "Bi", "Bi", "Bi", "Bi", "Bi", "Bi", "Bi", "Bi", "Bi", "Bi", "Bi", "Bi", "Bi", "Bi", "Bi", "Bi", "Bi", "Bi"], "positions_angstrom": [[-5.91, -8.346, 5.679], [-5.91, -2.779, 5.679], [-1.974, -8.346, 5.679], [-1.974, -2.779, 5.679], [-5.91, -13.913, 5.679], [-9.847, -13.913, 5.679], [-5.898, -11.135, 5.5], [-5.898, -5.568, 5.5], [-9.835, -11.135, 5.5], [-1.961, -5.568, 5.5], [-1.961, -0.0, 5.5], [-5.898, -0.0, 5.5], [-7.864, -11.132, 7.423], [-7.864, -5.565, 7.423], [-3.927, -11.132, 7.423], [-3.927, -5.565, 7.423], [-7.864, -16.699, 7.423], [-11.8, -16.699, 7.423], [-7.873, -8.351, 7.505], [-7.873, -2.783, 7.505], [-3.937, -8.351, 7.505], [-3.937, -2.783, 7.505], [-7.873, -13.918, 7.505], [-3.937, -13.918, 7.505], [-5.905, -8.351, 9.481], [-5.905, -2.784, 9.481], [-1.968, -8.351, 9.481], [-1.968, -2.784, 9.481], [-5.905, -13.918, 9.481], [-9.842, -13.918, 9.481], [-5.905, -11.134, 9.481], [-5.905, -5.567, 9.481], [-9.842, -11.134, 9.481], [-1.968, -5.567, 9.481], [-1.968, 0.0, 9.481], [-5.905, 0.0, 9.481], [-7.864, -11.131, 11.532], [-7.867, -5.567, 11.537], [-3.925, -11.139, 11.528], [-3.919, -5.57, 11.523], [-7.857, -16.698, 11.524], [-3.93, -16.703, 11.536], [-7.862, -8.349, 11.499], [-7.862, -2.784, 11.506], [-3.924, -8.354, 11.469], [-3.922, -2.783, 11.46], [-7.862, -13.915, 11.478], [-3.926, -13.921, 11.493], [-5.863, -8.37, 13.363], [-5.849, -2.779, 13.354], [-1.975, -8.337, 13.373], [-1.986, -2.788, 13.374], [-5.901, -13.936, 13.375], [-9.814, -13.896, 13.368], [-5.886, -11.159, 13.462], [-5.874, -5.576, 13.445], [-9.827, -11.11, 13.472], [-1.96, -5.56, 13.489], [-1.96, -0.015, 13.487], [-5.878, 0.017, 13.449], [-11.65, -7.713, 16.468], [-7.704, -5.316, 16.441], [-11.657, -2.928, 16.484], [-11.637, -12.491, 16.434], [-15.573, -10.078, 16.429], [-11.638, -17.252, 16.436], [-15.581, -14.847, 16.454], [-12.922, -10.102, 18.003], [-8.98, -7.706, 18.021], [-12.927, -5.322, 18.014], [-12.917, -14.862, 18.014], [-8.983, -12.465, 18.004], [-8.981, -2.93, 18.029], [-16.862, -17.235, 18.011], [-14.138, -7.702, 20.432], [-10.202, -5.316, 20.432], [-6.265, -2.93, 20.432], [-14.138, -12.473, 20.432], [-10.202, -10.087, 20.432], [-14.138, -17.245, 20.432], [-10.202, -14.859, 20.432], [-11.514, -7.702, 22.045], [-7.577, -5.316, 22.045], [-11.514, -2.93, 22.045], [-11.514, -12.473, 22.045], [-15.451, -10.087, 22.045], [-11.514, -17.245, 22.045], [-15.451, -14.859, 22.045], [-12.826, -10.087, 24.443], [-8.89, -7.702, 24.443], [-12.826, -5.316, 24.443], [-12.826, -14.859, 24.443], [-8.89, -12.473, 24.443], [-8.89, -2.93, 24.443], [-16.763, -17.245, 24.443], [-14.138, -7.702, 26.056], [-10.202, -5.316, 26.056], [-6.265, -2.93, 26.056], [-14.138, -12.473, 26.056], [-10.202, -10.087, 26.056], [-14.138, -17.245, 26.056], [-10.202, -14.859, 26.056]]}, "run_times": ["search of a film's placings with PET-MAD (102 atoms): 60 s on 16 vCPUs (AMD EPYC).", "r²SCAN+rVV10 relaxation of a slab, 5 runs (42 to 102 atoms): 24 to 162 s each on 16 vCPUs (AMD EPYC).", "r²SCAN+rVV10 levels of a slab (102 atoms): 90 s on 16 vCPUs (AMD EPYC)."]}